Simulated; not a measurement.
{"step": "SiH4* + I* → SiH3* + HI*", "covered_by": "I*, 7 in the cell, or 6.3 a nm²", "face": "Mo(321)", "about": "Part of a network of reactions for the thermal atomic layer deposition of Mo on itself. The slab was cut from the crystal at rev-vdW-DF2's lattice (a = 3.149 Å), and is 8.2 Å thick, with its lowest 45% of atoms held. It has narrow (110) terraces, between close-packed steps. In rev-vdW-DF2's tests of this slab with Cl, CO and an adatom, a finer k-mesh than the energies' moved an energy of adsorption by up to 0.02 eV (0.9%), a wider cell (where the site was the same) by 0.010 eV (0.5%), and more held layers by 0.007 eV (0.4%), where the percentages are of those energies' mean size.", "method": "Plane-wave PAW DFT in our DFT code. rev-vdW-DF2 made the structures and vibrations, from starts that learned potentials proposed, and r²SCAN+rVV10, optB88-vdW and RPBE are single points on those structures. optB88-vdW is close kin to rev-vdW-DF2, so their agreement shows little. RPBE has no dispersion, so it binds large fragments too weakly, to the slab and to each other. A star marks what is adsorbed. Energies are electronic, with no zero-point energy unless they say so. PET-MAD ran with D3 dispersion. The slab is Mo66, with its lowest 30 atoms held, in a cell of 1.11 nm² by 27.5 Å, with a dipole correction. Its k-mesh is 2×2 shifted for structures and 3×3 for energies, which are extrapolated from a Gaussian smearing of 0.2 eV. Each energy had a search for lower electronic states. rev-vdW-DF2's also tested for a magnet, and the other methods have spin only where it found one. In a bond or a structure the slab's atoms are marked (s) and the layer's (l), and z is from the slab's highest atom under the layer alone. Atoms count as bonded within 1.22 times the sum of their covalent radii plus 0.1 Å, and hollows of different stacking aren't told apart. Wavenumbers are with the slab held still, so by the reduced mass the stretch of a bond to one of its atoms is too low, by up to about half where that atom is much the lighter. The layer is held still too, so the stretch of a heavy atom's bond to one of its light atoms can be several times too low. The layer's copies are spectators, and whatever the equation names is added to them. Every structure has that same count, which stay whole on the slab but are arranged anew, and its energy is taken against the layer alone, as its own search arranged it, which needn't be the lowest way. What is added can squeeze the spectators into the rest of a small cell, which can cost more than on a wide face at this coverage. Only a metal atom that is added, bare or in a complex, may bond to spectators, and not if one of its ligands is their like. Any other bond to one counts as another species, and so as another step. Whether such a layer would form, or last at a process's temperature, isn't tested here. Each reactant and product is at its lowest found, in a cell of its own with the whole layer. But SiH4* was sought by landing the free molecule, so a lower form may lie behind a barrier. A path may pass through such a form, and the values still count from the given one.", "the_layer_alone_in_rev-vdW-DF2": {"copies_by_their_bonds": {"I to 3 Mo": 3, "I to 2 Mo": 3, "I to 5 Mo": 1}}, "search": "The learned potential PET-MAD began 36 scans and 80 guesses with the bonds half made, and refined the lowest.", "known_errors": ["Against 15 barriers of small molecules on Ru, Rh, Ir and NiAl, derived from measurements (three are those of functionals that match molecular beams, one of them RPBE), the mean absolute error was 0.41 eV (46% of the mean size) in rev-vdW-DF2, 0.50 (55%) in r²SCAN+rVV10, 0.35 (39%) in optB88-vdW and 0.16 (18%) in RPBE. On average rev-vdW-DF2 put the 7 from the gas 0.56 eV (77%) too low, the 5 splittings on the surface 0.29 eV (31%) too low and the 3 recombinations 0.28 eV (22%) too high. In rev-vdW-DF2, 29 differences between them of over 0.2 eV (0.87 on average) were 58% off, and 86% had the right sign. So rev-vdW-DF2 missed our pass mark (0.2 eV and 25%, with differences under 50% off and 85% right in sign). RPBE met it. Trends between faces are barely tested. No measured case had a halogen, a precursor or a large ligand, or was on Mo or a silicide.", "That check is of clean faces. Among spectators only two values were checked, water's binding among O on Ru and CO's barrier to burning among O on Rh (with 0.44 of a layer, against the measured 0.5), and the mean absolute error was 0.18 eV (20% of the mean size) in rev-vdW-DF2, 0.33 (37%) in r²SCAN+rVV10, 0.18 (21%) in optB88-vdW and 0.27 (30%) in RPBE. These are too few for a pass.", "A lower arrangement may exist. A fragment that is no step's reactant has seldom had such a start.", "Of 161 random states and tops on covered faces, a search twice as long from another seed found one lower by over 0.1 eV for 29 (18%), by 1.12 eV at most, and only a higher one for 25. It found one for 1 of the 2 that had none.", "In 14 random cases with no spin in the narrower cells, VASP's r²SCAN+rVV10 gave the saddles' heights over their two ends within 0.008 eV of this program's on average (1.0% of their mean size), and 0.04 eV at worst."], "outcome": "Its barrier is unknown, which doesn't show that the step is slow. The search with the potential found no path from these reactants to these products. That may mean that the layer leaves it no room or reacts with it, or only that the search failed.", "reaction_energy_eV": {"covered": {"rev-vdW-DF2": 0.67, "r²SCAN+rVV10": 0.73, "optB88-vdW": 0.82, "RPBE": 0.81, "range": "0.15 eV, 20% of their mean size (0.15 eV without RPBE)", "signs": "agree"}}, "doubts": ["Some of these results are doubtful; see the notes after them."], "notes_on_the_results": {"doubts": ["In rev-vdW-DF2 2 of 6 starts of SiH4* didn't stay as they were. The lowest of those became SiH3* + H*, 0.21 eV below the given state, which may be short-lived.", "On PET-MAD 28 of 56 starts of SiH4* broke up, so it may split where it reaches the slab, as most of those starts put it in a ready hole in the layer. Its state is only the lowest that stayed whole.", "In rev-vdW-DF2 1 of 6 starts of HI* didn't stay as they were. The lowest of those became H* + I*, 0.00 eV below the given state, which may be short-lived."]}, "run_times": ["a search for a fragment's layers with the learned potential PET-MAD (78 atoms): 1,413 s on 16 vCPUs (AMD EPYC).", "anneals by molecular dynamics, and relaxations with a learned potential, and not DFT (73 atoms): 92 s on one shared H100.", "relaxations with a learned potential, and not DFT (73 atoms): 1 s on one shared H100.", "rev-vdW-DF2 relaxation of a slab in our DFT code, 4 runs (73 atoms): 122 to 233 s each on 16 vCPUs (AMD EPYC).", "rev-vdW-DF2 single point on a slab in our DFT code, with a search for lower electronic states (73 atoms): 488 s on 16 vCPUs (AMD EPYC).", "a search for a fragment's poses with the learned potential PET-MAD (71 atoms): 229 s on 16 vCPUs (AMD EPYC).", "a search for a step's saddles with the learned potential PET-MAD, 2 runs (72 to 79 atoms): 579 to 974 s each on 16 vCPUs (AMD EPYC).", "a search for a fragment's poses among spectators with the learned potential PET-MAD (78 atoms): 610 s on 16 vCPUs (Intel Xeon)."]}